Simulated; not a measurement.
{"formula": "Sr2RhIrO8", "space_group": "P-1", "property": "band gap", "method": {"name": "HSE06, without phonons or spin–orbit coupling", "program": "dft", "known_error": "In our one test on a magnet of a 4d or 5d metal HSE06's gap was about 2 eV wider than the measured one, and in 44 magnetic insulators of 3d metals it missed by 0.7 eV on average."}, "notes": ["Whether the gap is direct is judged in the zone of the magnetic cell, which is twice as large as the crystal's primitive cell and folds its bands.", "HSE06 with spin–orbit coupling isn't set up here for magnets.", "Spin–orbit coupling, which is left out, may change this gap.", "An atomic sphere holds only a third to three quarters of a 4d or 5d ion's spin.", "The remaining notes are on the crystal's structure and ground state.", "The ground state's two gaps alone don't show whether spin–orbit coupling has inverted the bands.", "The magnetic orders were compared without spin–orbit coupling, which is strong on Rh, and can change which is lowest.", "r²SCAN can choose the wrong magnetic order, or give one to a crystal that really has none."], "caution": "Some of these results are doubtful; see the notes after them.", "structure": {"cell": {"a": 5.22, "b": 6.097, "c": 6.138, "alpha": 76.14, "beta": 69.93, "gamma": 74.52}, "sites": [["Sr", "2i", 0.3813, 0.8225, 0.3391], ["Rh", "1a", 0, 0, 0], ["Ir", "1c", 0, 0.5, 0], ["O", "2i", 0.1938, 0.0307, 0.6788], ["O", "2i", 0.2121, 0.6789, 0.0684], ["O", "2i", 0.2127, 0.5301, 0.6992], ["O", "2i", 0.2273, 0.1881, 0.0557]], "relaxed_in": "r²SCAN", "starting_structure": "a calculated one from the Alexandria database"}, "values": {"band_gap_eV": 1.03, "gap_type": "indirect", "least_direct_gap_eV": 1.16, "band_gap_with_spin_orbit_eV": null, "sizes_of_the_largest_moments_within_atomic_spheres_μB": {"Rh": 0.87, "O": 0.39}}, "ground_state": {"method": "r²SCAN", "program": "dft", "energy_above_hull_meV_per_atom": 93, "band_gap_eV": 0.13, "band_gap_with_spin_orbit_eV": 0.21, "magnetic_order": "antiferromagnetic"}, "notes_on_the_results": {"notes": ["HSE06 can hold up moments and open a false gap in a compound of a 4d or 5d metal that is really a metal, as many ruthenates and molybdates are."]}, "run_times": {"this_property": ["HSE06 single point with band energies, 2 runs (24 atoms, 24 k-points, spin-polarised): 2.0 min (bands at 5 k-points) and 2.3 min (bands at 14 k-points) on 16 vCPUs (AMD EPYC)."]}}